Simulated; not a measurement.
{"formula": "Sr2CrTaO6", "space_group": "I4/m", "property": "relaxed structure and formation energy", "method": {"name": "r²SCAN+U (U = 1 eV on Cr)", "program": "dft", "known_error": "On oxides and halides with a U in our tests, it missed measured formation enthalpies by 0.03 eV per atom and volumes by 1% on average. Its competing phases and elements may have used one too. Put on one zero, their energies agreed within 0.13 meV per atom in nine of ten, but about one magnetic run in fifty ended in another state."}, "notes": ["A learned potential took the relaxation's first steps, and DFT finished it. No distortion of lower symmetry was looked for, except any that an order of spins or orbitals brings, so the crystal may be unstable against one.", "The values with spin–orbit coupling rest on a further run, with no atom moved and the spins started along c. All the others leave it out.", "The hull is built from a list of measured and predicted phases of these elements, in the same method. Most of those were relaxed by a learned potential and then loosely by DFT, which in a few left the potential's cell as it was.", "The energies of the metals with a U, and of O₂, F₂ and Cl₂, each have a shift that is fitted to measured formation enthalpies.", "A label such as O1 counts that element's sites, in the structure's order.", "The formation energy is relative to fcc Sr (ferromagnetic in r²SCAN, unlike the real metal; the moments lower that metal by about 8 meV per Sr atom), Cr's fitted energy, bcc Ta and O₂'s fitted energy.", "Its gap is called direct or indirect in the zone of the magnetic cell, which is twice as large as the crystal's primitive cell and folds its bands.", "In our tests on oxides, the gap in r²SCAN with a U missed measured ones by 0.5 eV on average, and was about as often too wide as too narrow.", "r²SCAN+U can choose the wrong magnetic order, or give one to a crystal that really has none."], "values": {"formation_energy_eV_per_atom": -3.21, "energy_above_hull_meV_per_atom": 0, "band_gap_eV": 2.73, "gap_is_direct": false, "least_direct_gap_eV": 3.04, "density_g_per_cm3": 6.82, "volume_Å3_per_atom": 12.27, "magnetic_order": "antiferromagnetic", "kind_of_order_is_decided_in_this_method": true, "net_moment_μB_per_formula_unit": 0.0, "formation_energy_with_spin_orbit_eV_per_atom": -3.209, "band_gap_with_spin_orbit_eV": 2.72, "dimensions_of_bonding": 3, "is_polar": false, "nearest_neighbours_Å": {"Cr–O": 1.98, "Ta–O": 1.98, "Sr–O": 2.64}, "neighbours": {"Sr": "12 O (4 at 2.64, 4 at 2.78 and 4 at 2.95 Å) [SrO₁₂ cuboctahedron]", "Cr": "6 O at 1.98 Å [CrO₆ octahedron]", "Ta": "6 O at 1.98 Å [TaO₆ octahedron]", "O1": "1 Ta at 1.98 Å, 1 Cr at 1.98 Å (Ta–O–Cr 180°) and 4 Sr at 2.78 Å", "O2": "1 Ta at 1.98 Å, 1 Cr at 1.98 Å (Ta–O–Cr 167°) and 4 Sr (2 at 2.64 and 2 at 2.95 Å)"}, "shortest_distances_of_other_pairs_Å": {"Sr–Cr": 3.42, "Sr–Ta": 3.42, "Sr–Sr": 3.93, "Cr–Ta": 3.93}, "lowest_mixture_of_other_formulas": [{"formula": "Sr5Ta4O15", "space_group": "P-3c1", "share_of_atoms": 0.533, "formation_energy_eV_per_atom": -3.421, "structure_is_from": "the Materials Project"}, {"formula": "SrCr2O4", "space_group": "Pmmn", "share_of_atoms": 0.311, "formation_energy_eV_per_atom": -2.66, "structure_is_from": "the Materials Project"}, {"formula": "Sr4CrTaO8", "space_group": "Cmmm", "share_of_atoms": 0.156, "formation_energy_eV_per_atom": -3.178, "structure_is_by_analogy": true}], "energy_above_that_mixture_meV_per_atom": -64}, "structure": {"cell": {"a": 5.565, "c": 7.926}, "sites": [["Sr", "4d", 0, 0.5, 0.25], ["Cr", "2a", 0, 0, 0], ["Ta", "2b", 0, 0, 0.5], ["O", "4e", 0, 0, 0.2503], ["O", "8h", 0.2222, 0.2785, 0]], "relaxed_in": "r²SCAN+U (U = 1 eV on Cr)", "before_relaxation": {"source": "a calculated one from the Open Quantum Materials Database", "space_group": "I4/m", "cell": {"a": 5.578, "c": 7.943}, "sites": [["Sr", "4d", 0, 0.5, 0.25], ["Cr", "2a", 0, 0, 0], ["Ta", "2b", 0, 0, 0.5], ["O", "4e", 0, 0, 0.2506], ["O", "8h", 0.2175, 0.2836, 0]]}}, "notes_on_the_results": {"notes": ["Through its 12 O, Sr shares faces with 6 Sr, 4 Cr and 4 Ta, and corners with 12 Sr. Through its 6 O, Cr shares faces with 8 Sr, and corners with 6 Ta. Through its 6 O, Ta shares faces with 8 Sr, and corners with 6 Cr.", "Another structure of this formula, one from the Materials Project in space group C2/m, is level with the crystal, and has nearly the same volume.", "Another structure of this formula, one from the Materials Project in space group Fm-3m, lies 2 meV per atom above the crystal, which counts as a tie, and has nearly the same volume.", "Occupations of the d shells' natural orbitals, out of 1 for each spin, with U = 1 eV on Cr: Cr, majority 0.98 × 3, 0.30, 0.29 and minority 0.24 × 2, 0.11 × 2, 0.10."]}, "run_times": {"relaxation_and_ground_state": ["The learned potential PET-OMat, first guess at the structure, which DFT may not use (10 atoms): 11 s on 4 vCPUs (Intel Xeon).", "r²SCAN+U single point, 6 runs (spin-polarised): from 8 s (10 atoms, 4×4×4 k-mesh, light settings) to 18 s (10 atoms, 300 k-points) on 4 vCPUs (AMD EPYC), summing to 79 s.", "r²SCAN+U single point, 2 runs (20 atoms, spin-polarised): 10 s (32 k-points, light settings) and 12 s (150 k-points) on 16 vCPUs (AMD EPYC).", "r²SCAN+U relaxation (10 atoms, 4×4×4 k-mesh, spin-polarised, 5 steps): 16 s on 4 vCPUs (AMD EPYC).", "r²SCAN+U single point (10 atoms, 4×4×4 k-mesh, light settings): 5 s on 4 vCPUs (AMD EPYC).", "r²SCAN+U single point with band energies, 2 runs (20 atoms, 150 k-points, spin-polarised): 12 s (bands at 15 k-points) and 17 s (bands at 55 k-points) on 16 vCPUs (AMD EPYC).", "r²SCAN+U single point with band energies (20 atoms, 36 k-points, bands at 11 k-points, spin-polarised): 20 s on 4 vCPUs (AMD EPYC).", "r²SCAN+U+SOC single point with band energies (20 atoms, 36 k-points, bands at 11 k-points): 78 s on 16 vCPUs (AMD EPYC).", "Together these used 43 vCPU-minutes."]}}